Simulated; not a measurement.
{"series": "Knocking O, kicked with any ligands of its own, off α-quartz SiO₂, along the normal", "what_changes": "the face and its ending, and with them the slab", "about": "These values are gathered from the members' own records, and the series may have further members that aren't given here. A pair of members is compared in the methods that have both. The methods disagree on it if two put it in opposite orders, each by more than any stated margin, and it's otherwise too close to tell if one is within that margin. Signs are counted likewise. A percentage is null where the mean size is within the margin. Agreement between methods doesn't show that they're right.", "quantities": [{"quantity": "the least kick that takes it off, in eV", "methods_and_checks": ["Molecular dynamics in r²SCAN in VASP, on few k-points, with each threshold found to within 3%. Where surfaces are compared, each has one site, chosen for its few bonds to the host, and beside a foreign atom if any is. It needn't be the easiest site. A group's atoms all get the same velocity, and the threshold for a recoil of just one of them could be quite different. A sample was searched again in other functionals. Three thresholds in r²SCAN were checked against electron-beam damage. A threshold's largest part is the energy to free an atom, which was checked by 24 elements' cohesive energies, without zero-point or spin–orbit terms. In r²SCAN those are a mean of 0.36 eV (6%) off, and the differences between elements 0.51 eV (25%), of which 94% have the right sign. The three thresholds meet the marks that were set beforehand, and those differences miss theirs, of 20%. Neither check has a surface of this sort, so it's unchecked."], "members": [{"member": "bare α-quartz SiO₂(0001), closed by siloxane bridges: O from atom 77, with 2 bonds to Si", "r²SCAN": 10.2}, {"member": "α-quartz SiO₂(0001) with 9.7 F per nm²: O from atom 77, with 2 bonds to Si", "r²SCAN": 12.3}, {"member": "α-quartz SiO₂(0001) with 9.7 geminal silanols per nm²: OH from atom 119, with 1 bond to Si", "r²SCAN": 7.83}, {"member": "α-quartz SiO₂(10-10) with 7.6 vicinal silanols per nm²: OH from atom 110, with 1 bond to Si", "r²SCAN": 7.48}]}, {"quantity": "the frozen removal energy, in eV", "methods_and_checks": ["In VASP, on few k-points. The energy to take the kicked atoms far away with every atom frozen, theirs and the slab's, as single points on the r²SCAN structure. The slab and the free atoms are each neutral, and each the lowest that a few starting spins led to. The other methods start from r²SCAN's electronic states, and only rVV10 has long-range dispersion. Nothing relaxes, so it's more than a desorption energy. It can't be measured."], "members": [{"member": "bare α-quartz SiO₂(0001), closed by siloxane bridges: O from atom 77, with 2 bonds to Si", "r²SCAN": 9.03, "r²SCAN+rVV10": 9.1, "PBEsol": 9.23, "RPBE": 8.29, "HSE06": 8.78}, {"member": "α-quartz SiO₂(0001) with 9.7 F per nm²: O from atom 77, with 2 bonds to Si", "r²SCAN": 9.51, "r²SCAN+rVV10": 9.58, "PBEsol": 9.66, "RPBE": 8.73, "HSE06": 9.28}, {"member": "α-quartz SiO₂(0001) with 9.7 geminal silanols per nm²: OH from atom 119, with 1 bond to Si", "r²SCAN": 6.36, "r²SCAN+rVV10": 6.45, "PBEsol": 6.7, "RPBE": 5.85, "HSE06": 6.3}, {"member": "α-quartz SiO₂(10-10) with 7.6 vicinal silanols per nm²: OH from atom 110, with 1 bond to Si", "r²SCAN": 6.39, "r²SCAN+rVV10": 6.47, "PBEsol": 6.72, "RPBE": 5.87, "HSE06": 6.32}], "agreement": {"margin": 0.1, "all methods": {"on_each_member's_sign": {"agree": 4, "disagree": 0}, "on_each_pair's_order": {"agree": 5, "disagree": 0, "too_close_to_tell": 1}}, "r²SCAN+rVV10 against r²SCAN": {"on_each_member's_sign": {"agree": 4, "disagree": 0}, "on_each_pair's_order": {"agree": 5, "disagree": 0, "too_close_to_tell": 1}, "mean_difference": 0.0775, "mean_absolute_difference_as_percent_of_the_mean_size": 1.0, "mean_absolute_difference_in_changes_between_members_as_percent_of_their_mean_size": 0.6}, "PBEsol against r²SCAN": {"on_each_member's_sign": {"agree": 4, "disagree": 0}, "on_each_pair's_order": {"agree": 5, "disagree": 0, "too_close_to_tell": 1}, "mean_difference": 0.255, "mean_absolute_difference_as_percent_of_the_mean_size": 3.3, "mean_absolute_difference_in_changes_between_members_as_percent_of_their_mean_size": 5.8}, "RPBE against r²SCAN": {"on_each_member's_sign": {"agree": 4, "disagree": 0}, "on_each_pair's_order": {"agree": 5, "disagree": 0, "too_close_to_tell": 1}, "mean_difference": -0.637, "mean_absolute_difference_as_percent_of_the_mean_size": 8.1, "mean_absolute_difference_in_changes_between_members_as_percent_of_their_mean_size": 8.5}, "HSE06 against r²SCAN": {"on_each_member's_sign": {"agree": 4, "disagree": 0}, "on_each_pair's_order": {"agree": 5, "disagree": 0, "too_close_to_tell": 1}, "mean_difference": -0.153, "mean_absolute_difference_as_percent_of_the_mean_size": 1.9, "mean_absolute_difference_in_changes_between_members_as_percent_of_their_mean_size": 6.0}}}]}